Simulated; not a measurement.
{"formula": "Mn3O(PO4)3", "space_group": "P2_1/m", "property": "orbital make-up of the electronic states", "method": {"name": "r²SCAN+U (U = 1.7 eV on Mn), with Löwdin's projections of the states", "program": "our DFT code", "known_error": "In our tests on eleven compounds of Cr to Ni, VASP's U, which acts on other orbitals than our DFT code's, gave the d states 1 to 9 points more of the valence edge, in one made the lowest empty state another band's, and moved the d states' centre up by up to 0.4 eV and the anion's p down by up to 0.6 in the five where those were compared, while another choice of orbitals often changes a share by 10 to 60% of itself."}, "notes": ["Our DFT code projects the states on free atoms' orbitals, made orthogonal by Löwdin's method, and our own script averages over energy, so counts and shares are approximate.", "A shell's centre is the mean energy of the middle 80% of its filled states, over all its element's atoms, and its marks are the means around their 10% and 90% points. Its count includes its share of the bonds, so a formally empty shell has one too.", "What a shell has below the lowest energy that is counted, as in the 2s bands of N, O and F, is left out, so its count can be short.", "Energies are from the Fermi level, and states are counted down to −12 eV. A shell may have gaps between its marks, so its centre is a mean and needn't be a level. Weight in a distant band can pull a mark far out, and the centre too.", "The U lowers the filled states of the shell that it acts on and raises the empty ones, so these figures depend on its size.", "Densities of states are of both spins, and are converged to about 5%, except beside narrow peaks and in dips. Those at the Fermi level are averaged over about 0.1 eV, so beside a steep edge they take in its tail.", "The rest of the states lies in shells that aren't named, such as most elements' outer s, or in no orbital, as between the atoms. Most metals' empty p shells aren't projected on, so their neighbours' counts and shares take in part of that weight.", "The remaining notes are on the crystal's structure and ground state.", "r²SCAN+U can choose the wrong magnetic order, or give one to a crystal that really has none."], "caution": "The crystal's structure or ground state is in some doubt; see the notes after the results.", "values": {"filled_shells": {"Mn 3d": {"electrons_per_atom": 4.8, "centre_eV": -4.34, "lower_mark_eV": -6.9, "upper_mark_eV": -1.5}, "P 3p": {"electrons_per_atom": 1.0, "centre_eV": -5.66, "lower_mark_eV": -7.4, "upper_mark_eV": -2.6}, "O 2p": {"electrons_per_atom": 5.0, "centre_eV": -3.56, "lower_mark_eV": -7.2, "upper_mark_eV": -1.0}}, "states_at_the_fermi_level_per_eV_per_atom": 0.097, "mean_states_per_eV_per_atom_in_ranges_from_the_fermi_level": {"−1.5 to 0 eV": 0.46, "−0.3 to 0 eV": 0.26, "0 to 0.3 eV": 0.058, "0 to 1.5 eV": 0.063}, "shares_at_the_fermi_level_percent": {"O 2p": 68, "Mn 3d": 28, "the rest": 4}, "states_at_the_fermi_level_per_eV_per_atom_of_its_element": {"Mn 3d": 0.17, "P 3p": 0.002, "O 2p": 0.096}}, "structure": {"cell": {"a": 7.281, "b": 6.099, "c": 10.342, "beta": 100.28}, "sites": [["Mn", "2a", 0, 0, 0], ["Mn", "2e", 0.237, 0.25, 0.5493], ["Mn", "2e", 0.6261, 0.25, 0.8073], ["P", "2e", 0.2713, 0.25, 0.2273], ["P", "2e", 0.3041, 0.25, 0.8841], ["P", "2e", 0.7835, 0.25, 0.5299], ["O", "2e", 0.0827, 0.25, 0.1165], ["O", "2e", 0.2103, 0.25, 0.3581], ["O", "2e", 0.3513, 0.25, 0.7427], ["O", "2e", 0.5075, 0.25, 0.9579], ["O", "2e", 0.6518, 0.25, 0.6322], ["O", "2e", 0.8746, 0.25, 0.9026], ["O", "2e", 0.9851, 0.25, 0.5987], ["O", "4f", 0.1967, 0.0432, 0.9094], ["O", "4f", 0.2693, 0.5515, 0.5605], ["O", "4f", 0.3797, 0.053, 0.1935]], "relaxed_in": "r²SCAN+U (U = 1.7 eV on Mn)", "starting_structure": "a calculated one from the Materials Project"}, "ground_state": {"method": "r²SCAN+U", "program": "our DFT code", "energy_above_hull_meV_per_atom": 61, "magnetic_order": "ferromagnetic", "kind_of_order_is_decided_in_this_method": false}, "notes_on_the_results": {"notes": ["Within 1.5 eV of the Fermi level the density of states, per eV and atom and averaged over about 0.1 eV, is highest (0.75) at −1.05 eV. Within 1.5 eV of the Fermi level it is lowest (0.021) at +0.55 eV.", "The remaining notes are on the crystal's structure and ground state.", "The magnetic order is undecided, since the lowest states are too close to rank with confidence.", "The electrons with a U may settle in several states, and this is the lowest that a search found in this cell.", "The crystal comes out as a metal with its U, which suits insulators: a U favours moments, and an order of charges or orbitals that would open a gap can be missed."]}, "run_times": {"this_property": ["Our DFT code, r²SCAN+U single point with density of states (38 atoms, 120 k-points, 693-point k-mesh for the density of states, spin-polarised): 4.9 min on 16 vCPUs (AMD EPYC)."]}}